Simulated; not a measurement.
{"formula": "La3CuGe3", "space_group": "Imm2", "property": "altermagnetism and spin splitting", "method": {"name": "r²SCAN", "program": "dft", "known_error": "Its classing of a given order agreed with a second analysis for all 137 antiferromagnets in our tests, so it is as sure as the calculated order and structure."}, "notes": ["In the calculated order, spins are parallel out to 6.12 Å, and opposed in all of the La1–La2 pairs at 6.89 Å and in none at 7.12 Å. An element's sites are numbered as they come in the structure. The real crystal's pattern can be another.", "The remaining notes are on the crystal's structure and ground state.", "r²SCAN can give a metal moments that are too large, or that the real one lacks, and can choose the wrong order."], "values": {"is_altermagnet": false, "largest_spin_moment_within_a_sphere_μB": 0.2}, "structure": {"cell": {"a": 4.191, "b": 4.456, "c": 18.772}, "sites": [["La", "2a", 0, 0, 0], ["La", "2a", 0, 0, 0.367], ["La", "2b", 0, 0.5, 0.6842], ["Cu", "2b", 0, 0.5, 0.2519], ["Ge", "2a", 0, 0, 0.542], ["Ge", "2a", 0, 0, 0.8194], ["Ge", "2b", 0, 0.5, 0.1258]], "relaxed_in": "r²SCAN", "starting_structure": "a calculated one from the Alexandria database"}, "ground_state": {"method": "r²SCAN", "program": "dft", "energy_above_hull_meV_per_atom": 48, "magnetic_order": "antiferromagnetic"}, "notes_on_the_results": {"notes": ["It isn't an altermagnet, since a translation takes one spin's atoms to the other's, which makes the two spins' bands the same at every k-point. None of the orders that were searched is one."]}}